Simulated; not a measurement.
{"material": "amorphous La₄₃Zr₃₈Hf₁₉ oxide", "family": "amorphous high-κ oxides", "design": {"base": "La", "second": "Zr", "second_percent": 38, "third": "Hf", "third_percent": 19, "fourth": null, "fourth_percent": 0, "nitrogen": 0}, "nominal_atomic_percent": {"Hf": 6.82, "La": 15.44, "O": 64.09, "Zr": 13.64}, "method": "One cell of this glass, which learned potentials quenched from the melt and DFT then relaxed. One cell's values scatter about the glass's. Springs kept the hot anions from pairing. So fast a quench leaves more disorder than a real glass has, and the composition may really crystallise or unmix. VASP then calculated the cells in r²SCAN+rVV10 at one k-point, without spin. A cell counts as relaxed if no force is over 0.15 eV/Å. A learned potential proposes how the ions follow a strain or a field, and directions in which it slides are pinned. That can leave one cell's modulus a fifth too high. The moduli are Voigt's averages, an upper bound. Neighbours are counted within 1.32 times the cation's usual distance to its three nearest anions, and their means are over the cations. The mean bond length averages each kind of bond's median. The formation energy is from the elements' crystals and molecules, whose runs had their own cutoff and k-meshes, with no correction. The electrons' responses are plain r²SCAN's. The spectrum is of independent electrons on a finer mesh, with the empty bands raised by HSE06's shift. Tauc's line is fitted where α is 30,000 to 200,000 per cm, and no gap is given where it ends well below the cells' lowest transitions. The index is at 633 nm, from ε∞ in a finite field, with that spectrum's dispersion.", "check_against_measurements": {"summary": "Against measurements on dense films and bulk glasses of oxides and oxynitrides, this method's mean error, and its root-mean-square error in a change, were: density 1% low and 5% (45 cases); Young's modulus 18% low and 21% (29 cases); index 1% high and 3% (34 cases); dielectric constant κ 3% low and 37% (76 cases); Tauc gap 13% low and 23% (31 cases, and 1 with no value). Over amorphous materials of all sorts, they were 1% high and 2% for 50 bond lengths, and 1% high and 13% for 53 coordination numbers. No formation energy or thermal conductivity was compared.", "properties": {"density": {"bar": "met", "least_change_taken_as_resolved": "12%"}, "Young's modulus": {"bar": "missed, with an error in a change of 21% (23% among films), against a bar of 11% and 64% for predicting no change", "least_change_taken_as_resolved": "26%"}, "refractive index": {"bar": "missed, with an error in a change of 4.1% among films, against a bar of 3.5% and 19% for predicting no change", "least_change_taken_as_resolved": "7%"}, "dielectric constant κ": {"bar": "missed, with an error in a change of 37% (45% among films), against a bar of 15% and 90% for predicting no change", "least_change_taken_as_resolved": "57%"}, "Tauc gap": {"bar": "missed, with an error in a change of 23%, against a bar of 9% and 39% for predicting no change", "least_change_taken_as_resolved": "26%"}, "mean bond length": {"bar": "missed, with an error in a change of 2.7% among films, against a bar of 2% and 22% for predicting no change", "least_change_taken_as_resolved": "4%"}, "mean coordination number": {"bar": "missed, with an error in a change of 13% (15% among films), against a bar of 10% and 69% for predicting no change", "least_change_taken_as_resolved": "17%"}}}, "known_limit": "In the comparison with measurements, five of nine films with much La or Zr had a calculated κ of 1.6 to 1.8 times the measured one, though two of LaLuO₃ had a third too little. So a rise in κ that comes from adding either may not be real.", "atoms_in_the_cell": {"Hf": 7, "La": 16, "O": 66, "Zr": 14}, "density_g_per_cm3": 6.555, "youngs_modulus_gpa": 97.948, "mean_coordination": 6.541, "mean_bond_length_angstrom": 2.288, "formation_energy_ev_per_atom": -3.706, "static_dielectric_constant": 24.743, "refractive_index": 2.115, "tauc_gap_ev": 5.176, "bulk_modulus_gpa": 92.356, "shear_modulus_gpa": 37.011, "electronic_dielectric_constant": 4.33, "hse06_gap_between_levels_at_gamma_ev": 4.844, "failures": [], "structure_from_the_learned_potential": {"cubic_cell_side_angstrom": 11.372, "positions_angstrom": {"Hf": [[2.814, 2.982, 2.258], [0.656, 1.728, 8.06], [2.901, 4.341, 5.996], [10.131, 1.114, 1.62], [6.354, 0.816, 3.328], [8.406, 2.89, 4.191], [6.055, 7.784, 6.768]], "La": [[11.179, 9.896, 6.163], [6.053, 3.118, 0.758], [7.887, 11.325, 7.486], [0.459, 1.958, 4.622], [9.552, 7.882, 8.9], [3.993, 6.555, 0.647], [3.931, 2.067, 9.084], [5.653, 5.143, 3.943], [1.555, 6.522, 3.608], [1.647, 9.369, 10.116], [6.498, 3.574, 7.192], [9.06, 6.9, 4.485], [10.096, 4.605, 7.02], [4.254, 10.7, 0.684], [3.685, 10.077, 7.155], [1.588, 10.425, 2.888]], "O": [[7.309, 1.593, 5.256], [4.786, 3.323, 5.431], [0.244, 5.895, 8.654], [5.235, 11.143, 4.699], [6.718, 2.957, 2.961], [10.852, 1.477, 11.07], [4.189, 4.328, 1.957], [2.596, 2.8, 4.328], [10.495, 2.869, 8.53], [0.905, 5.284, 5.65], [1.881, 10.937, 0.513], [6.392, 9.165, 0.317], [11.101, 0.736, 6.631], [6.199, 0.594, 1.199], [4.489, 10.547, 9.608], [7.873, 3.956, 11.03], [9.292, 9.274, 4.958], [7.268, 7.642, 8.534], [1.544, 3.534, 0.615], [6.252, 5.601, 0.718], [3.476, 5.624, 4.53], [10.953, 8.518, 10.691], [5.452, 6.913, 10.158], [10.024, 3.03, 5.344], [1.37, 8.844, 7.804], [6.151, 9.776, 7.459], [8.344, 4.926, 8.527], [0.95, 1.464, 2.043], [3.584, 1.855, 0.238], [1.631, 2.754, 6.717], [10.769, 11.247, 3.461], [7.54, 10.426, 9.729], [0.666, 6.117, 0.51], [6.94, 10.133, 3.032], [4.448, 8.008, 8.206], [2.903, 5.606, 10.133], [4.458, 8.532, 5.595], [4.337, 1.497, 2.962], [6.876, 7.748, 4.949], [3.394, 8.58, 11.28], [7.71, 5.894, 2.933], [10.258, 7.063, 6.705], [5.417, 7.426, 2.565], [10.536, 4.167, 10.983], [10.577, 6.045, 2.65], [7.817, 4.492, 5.327], [8.461, 0.87, 3.018], [1.27, 4.262, 2.939], [3.923, 3.902, 7.765], [9.473, 10.538, 1.158], [1.706, 2.937, 9.536], [2.796, 6.06, 7.227], [8.962, 8.225, 2.352], [4.335, 1.012, 7.108], [5.69, 5.825, 6.981], [2.27, 0.087, 5.105], [5.642, 4.329, 9.529], [9.644, 9.896, 7.86], [0.58, 8.482, 2.188], [3.747, 9.602, 2.753], [8.554, 6.943, 11.233], [8.458, 1.451, 0.25], [9.907, 2.968, 2.52], [1.749, 0.431, 9.228], [1.093, 8.097, 5.176], [7.779, 1.976, 8.69]], "Zr": [[7.238, 7.178, 1.535], [1.043, 6.97, 6.932], [1.497, 1.51, 11.239], [10.62, 7.593, 1.057], [4.284, 5.842, 8.635], [9.0, 10.135, 3.239], [5.309, 9.051, 3.879], [7.676, 10.868, 0.257], [1.004, 4.815, 10.185], [9.143, 2.733, 10.124], [3.902, 1.374, 5.103], [7.198, 5.649, 10.082], [5.845, 8.974, 9.58], [11.149, 4.388, 1.616]]}}, "structure_relaxed_by_dft": {"cubic_cell_side_angstrom": 11.372, "positions_angstrom": {"Hf": [[2.814, 2.976, 2.255], [0.68, 1.734, 8.061], [2.902, 4.344, 5.99], [10.128, 1.118, 1.613], [6.349, 0.838, 3.332], [8.407, 2.906, 4.175], [6.03, 7.774, 6.77]], "La": [[11.182, 9.901, 6.165], [6.031, 3.118, 0.741], [7.875, 11.317, 7.479], [0.453, 1.967, 4.615], [9.544, 7.88, 8.893], [3.999, 6.548, 0.657], [3.951, 2.083, 9.106], [5.665, 5.154, 3.933], [1.556, 6.516, 3.599], [1.646, 9.36, 10.12], [6.482, 3.557, 7.174], [9.072, 6.922, 4.487], [10.076, 4.594, 7.024], [4.268, 10.701, 0.678], [3.697, 10.096, 7.17], [1.592, 10.415, 2.886]], "O": [[7.293, 1.598, 5.236], [4.777, 3.335, 5.425], [0.248, 5.89, 8.647], [5.219, 11.147, 4.701], [6.723, 2.971, 2.946], [10.86, 1.477, 11.074], [4.185, 4.337, 1.951], [2.597, 2.803, 4.32], [10.528, 2.883, 8.547], [0.91, 5.271, 5.646], [1.901, 10.927, 0.516], [6.402, 9.158, 0.32], [11.109, 0.742, 6.641], [6.208, 0.611, 1.19], [4.496, 10.555, 9.609], [7.877, 3.963, 11.06], [9.281, 9.302, 4.952], [7.254, 7.631, 8.535], [1.54, 3.531, 0.609], [6.251, 5.613, 0.727], [3.476, 5.639, 4.526], [10.956, 8.492, 10.68], [5.449, 6.879, 10.147], [10.006, 3.009, 5.361], [1.359, 8.837, 7.8], [6.14, 9.756, 7.457], [8.349, 4.897, 8.557], [0.988, 1.46, 2.043], [3.591, 1.854, 0.241], [1.656, 2.751, 6.712], [10.765, 11.267, 3.449], [7.513, 10.426, 9.714], [0.664, 6.106, 0.52], [6.928, 10.156, 3.045], [4.436, 7.999, 8.214], [2.891, 5.607, 10.142], [4.448, 8.537, 5.601], [4.337, 1.506, 2.961], [6.86, 7.739, 4.951], [3.436, 8.576, 11.243], [7.731, 5.903, 2.927], [10.245, 7.045, 6.698], [5.422, 7.432, 2.565], [10.529, 4.166, 10.999], [10.57, 6.046, 2.66], [7.822, 4.499, 5.325], [8.456, 0.88, 3.012], [1.27, 4.256, 2.935], [3.92, 3.903, 7.764], [9.473, 10.546, 1.149], [1.723, 2.93, 9.542], [2.799, 6.064, 7.22], [8.957, 8.239, 2.347], [4.36, 1.03, 7.11], [5.688, 5.813, 7.004], [2.269, 0.084, 5.122], [5.631, 4.28, 9.557], [9.622, 9.887, 7.846], [0.576, 8.481, 2.187], [3.75, 9.598, 2.747], [8.549, 6.944, 11.225], [8.466, 1.453, 0.244], [9.927, 2.955, 2.548], [1.756, 0.422, 9.227], [1.063, 8.084, 5.164], [7.793, 1.977, 8.676]], "Zr": [[7.243, 7.194, 1.532], [1.039, 6.957, 6.926], [1.503, 1.501, 11.238], [10.613, 7.59, 1.059], [4.269, 5.827, 8.641], [8.991, 10.153, 3.229], [5.309, 9.058, 3.887], [7.68, 10.879, 0.235], [1.0, 4.806, 10.194], [9.143, 2.754, 10.117], [3.892, 1.375, 5.111], [7.194, 5.634, 10.092], [5.828, 8.956, 9.588], [11.141, 4.393, 1.621]]}}, "run_times": ["melt and quench on the learned potential PET-MAD-S 1.6 (with VASP's single points, to correct its pressure), 6 runs (103 atoms): 6,460 to 9,721 s each on 4 vCPUs (AMD EPYC).", "r²SCAN+rVV10 relaxation in VASP, 6 runs (103 atoms): 462 to 1,492 s each on 16 vCPUs (AMD EPYC, Intel Xeon).", "r²SCAN response to a field in VASP, 4 runs (103 atoms): 4,055 to 5,670 s each on 16 vCPUs (AMD EPYC, Intel Xeon).", "r²SCAN+rVV10 force constants in VASP, 4 runs (103 atoms): 994 to 3,638 s each on 16 vCPUs (AMD EPYC, Intel Xeon).", "r²SCAN+rVV10 elastic constants in VASP, 6 runs (103 atoms): 1,569 to 6,300 s each on 16 vCPUs (AMD EPYC, Intel Xeon).", "HSE06 levels in VASP, 4 runs (103 atoms): 456 to 866 s each on 16 vCPUs (AMD EPYC, Intel Xeon).", "r²SCAN optical spectrum in VASP, 4 runs (103 atoms): 1,088 to 2,100 s each on 16 vCPUs (AMD EPYC).", "a step, with no result: 3,537 s on 16 vCPUs (Intel Xeon)."]}